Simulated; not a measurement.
{"material": "amorphous Ge₃₈In₁₉Se₄₃", "nominal_atomic_percent": {"Ge": 38.0, "In": 19.0, "Se": 43.0}, "how_its_cells_were_made": "A learned potential (a NEP) cooled 6 melts of about 100 atoms (starting temperature 1200 K) at 0.7 K/ps, under 0.3 GPa, and another, PET-MAD, annealed them. VASP, in r²SCAN+rVV10 without spin, then relaxed each glass's atoms and volume at 0 K. The melts were cooled under a load, which was chosen to bring six trial glasses near their measured densities. So fast a quench leaves more disorder than a real glass has, and the composition may really crystallise or unmix.", "cell": "Number 1 of 6. One cell's values scatter about the glass's.", "atoms_in_the_cell": {"Ge": 37, "In": 18, "Se": 42}, "structure": {"method": "A learned potential's quench, last relaxed in r²SCAN+rVV10 by our DFT code.", "cubic_cell_side_angstrom": 13.565, "positions_angstrom": {"Ge": [[1.37, 12.34, 9.94], [8.81, 3.62, 11.78], [1.67, 9.2, 12.69], [1.72, 10.21, 3.3], [8.19, 5.8, 10.71], [7.83, 7.95, 11.82], [8.01, 10.42, 3.56], [12.0, 12.58, 7.19], [4.57, 11.01, 5.71], [5.5, 3.42, 1.72], [5.67, 9.35, 11.47], [7.31, 2.66, 0.07], [8.38, 2.18, 9.82], [13.18, 8.44, 8.75], [3.62, 0.01, 4.52], [11.19, 7.44, 13.04], [1.24, 11.58, 12.42], [1.78, 6.43, 1.76], [6.08, 2.99, 9.24], [11.51, 5.13, 0.54], [10.37, 7.86, 8.7], [6.99, 1.01, 4.13], [1.21, 7.77, 10.66], [0.17, 12.39, 0.97], [11.66, 10.61, 5.68], [1.68, 12.67, 2.94], [1.0, 8.67, 1.47], [11.69, 11.12, 1.59], [3.04, 7.4, 7.3], [10.09, 2.35, 8.0], [12.17, 8.69, 1.43], [0.19, 0.46, 6.3], [2.97, 4.88, 11.44], [10.21, 0.39, 12.67], [10.37, 11.42, 3.67], [3.6, 6.32, 0.02], [0.31, 9.38, 5.24]], "In": [[3.7, 1.36, 8.6], [7.22, 4.63, 7.43], [7.59, 10.65, 8.24], [5.06, 7.16, 3.62], [0.96, 2.9, 5.94], [6.12, 11.35, 1.89], [9.03, 6.83, 2.59], [12.41, 1.11, 10.96], [13.43, 6.77, 5.15], [6.24, 13.07, 11.4], [3.64, 10.32, 9.59], [2.3, 1.16, 13.0], [12.0, 9.84, 11.56], [10.51, 3.09, 4.1], [0.29, 4.25, 1.43], [4.53, 3.41, 5.52], [9.67, 0.4, 4.03], [11.57, 5.28, 9.88]], "Se": [[4.21, 9.81, 3.4], [6.84, 11.05, 12.91], [9.58, 4.4, 1.89], [1.41, 9.61, 7.42], [5.72, 5.98, 1.28], [5.81, 1.21, 6.28], [7.54, 8.08, 4.3], [5.46, 1.73, 12.29], [2.75, 2.36, 3.93], [7.89, 6.97, 8.57], [2.64, 3.49, 0.4], [5.18, 12.64, 9.08], [2.58, 6.25, 4.01], [9.9, 9.27, 6.66], [3.43, 7.12, 9.87], [9.4, 9.39, 10.54], [13.18, 13.28, 4.09], [1.67, 1.34, 10.44], [5.36, 0.25, 2.43], [11.15, 3.57, 12.28], [5.01, 9.08, 7.26], [8.98, 8.28, 0.39], [2.25, 13.09, 7.0], [5.34, 5.84, 6.01], [13.29, 1.11, 0.4], [2.74, 3.72, 7.63], [8.53, 0.73, 0.93], [9.84, 0.13, 6.94], [5.95, 4.83, 10.92], [12.32, 2.74, 8.59], [0.44, 5.65, 11.56], [3.4, 12.41, 13.18], [7.02, 11.59, 5.41], [8.78, 13.45, 10.48], [10.36, 11.5, 13.19], [6.91, 3.45, 3.76], [9.7, 4.2, 6.47], [4.1, 8.8, 13.33], [13.44, 6.18, 7.73], [13.0, 4.24, 4.21], [11.3, 7.79, 3.51], [12.36, 12.1, 9.53]]}}, "density": {"method": "The volume that VASP's r²SCAN+rVV10 gave after the learned potential's quench.", "known_error": "It was about 4% under the measured density in 32 chalcogenide glasses and films.", "g_per_cm3": 5.37}, "thermal_conductivity": {"method": "Calculated by the harmonic theory of Allen and Feldman, in r²SCAN+rVV10 without spin, by our plane-wave PAW DFT code. That relaxed the cell's atoms again at its volume, to 0.003 eV/Å, and found its force constants by perturbation theory, at 300 eV and Γ. They were interpolated to 4×4×4 wavevectors. The long-ranged forces of the Born charges are left out in this cell, where the filled and empty levels at that k-point, which may be a defect's, lie within 0.5 eV, and the levels there are smeared by 0.05 eV. A mode's diffusivity sums its couplings to the others by the heat flux, and we gave that sum's delta function a Gaussian's standard deviation of 0.41 meV, which is four spacings of the lower half of the modes. The modes have Bose–Einstein statistics, and the structure is frozen at every temperature. Anharmonicity, the long free paths of sound waves, any electrons' heat and a film's interfaces are left out.", "known_error": "It usually reads low, and it failed its check on changes. For about 35 chalcogenide glasses and films at room temperature, it gave a median of about 0.75 of the measured value, and 0.6 to 1.15 for eight in ten. Most bulk selenides read about 0.7, as did Ge₂Sb₂Te₅, the best-measured film, while one laboratory's films and two Te-rich glasses mostly read high. It followed the changes among bulk Ge–Ga–Se glasses, but among like tellurides it did worse than assuming none. Other temperatures are unchecked, and many such glasses soften or crystallise below 600 K.", "cautions": ["Some of these results are doubtful; see the notes after them."], "at_300_k_w_per_m_k": 0.241, "along_x_y_and_z_at_300_k_w_per_m_k": [0.25, 0.236, 0.237], "by_temperature_w_per_m_k": {"100 K": 0.212, "150 K": 0.229, "200 K": 0.236, "250 K": 0.239, "300 K": 0.241, "400 K": 0.243, "500 K": 0.244, "600 K": 0.244}, "notes_on_the_results": {"cautions": ["In this cell, some interpolated modes away from Γ are imaginary, and are left out."]}}, "run_times": ["r²SCAN+rVV10 relaxation, perturbation theory and Allen–Feldman sums in our DFT code (97 atoms): 774 s on 16 vCPUs (AMD EPYC)."]}